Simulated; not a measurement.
{"formula": "Fe2O(PO4)", "space_group": "C2/c", "property": "electronic permittivity and Born charges", "method": {"name": "HSE06 perturbation theory, with the ions held, on the structure from r²SCAN+U (U = 2.5 eV on Fe), in its magnetic order", "program": "dft", "known_error": "In our tests of HSE06 on 15 magnetic insulators, beside four in which it gave no value or didn't finish, the electronic permittivity was typically 6% from the measured one, and no crystal's mean error was much over 10%, except in two compounds of Eu, whose values were 20 and 51% too high."}, "notes": ["The structure's stability wasn't tested in HSE06.", "The remaining notes are on the crystal's structure and ground state.", "In our tests on oxides, the gap in r²SCAN with a U missed measured ones by 0.5 eV on average, and was about as often too wide as too narrow.", "r²SCAN+U can choose the wrong magnetic order, or give one to a crystal that really has none."], "caution": "Some of these results are doubtful; see the notes after them.", "structure": {"cell": {"a": 7.598, "b": 7.594, "c": 7.279, "beta": 121.05}, "sites": [["Fe", "4a", 0, 0, 0], ["Fe", "4c", 0.25, 0.25, 0], ["P", "4e", 0, 0.3753, 0.25], ["O", "4e", 0, 0.8872, 0.25], ["O", "8f", 0.0379, 0.2571, 0.1031], ["O", "8f", 0.1878, 0.4951, 0.3738]], "relaxed_in": "r²SCAN+U (U = 2.5 eV on Fe)", "starting_structure": "a measured one from the Crystallography Open Database"}, "values": {"electronic_permittivity": null, "refractive_index": null, "principal_refractive_indices": null, "birefringence": null, "reflectance_below_the_gap": null, "electronic_polarisability_Å3_per_formula_unit": null, "electronic_permittivity_tensor": null, "born_charges_e": null}, "ground_state": {"method": "r²SCAN+U", "program": "dft", "energy_above_hull_meV_per_atom": 2, "magnetic_order": "antiferromagnetic"}, "notes_on_the_results": {"notes": ["The numbers that follow are only as calculated, and are too unsure to count as results. The response to a field didn't converge with the k-points of our usual mesh, nor with those of a finer one.", "Electronic permittivity ε∞, with the ions held: 9.43 along b, and from 3.78 to 9.55 in the plane of a and c, with a mean of 7.58. Well below the gap and above the vibrations, the mean gives a refractive index of 2.754, and the birefringence is 1.146.", "Born charges in e, as means over directions: Fe1 +6.20 (principal values +3.28, +3.76 and +11.56), Fe2 +0.05 (principal values −4.54, +2.28 and +2.41), P +4.15, O1 −2.36 (principal values −3.11, −2.02 and −1.94), O2 −2.01 (principal values −3.32, −1.64 and −1.07), O3 −2.01 (principal values −3.28, −1.66 and −1.10).", "Where the gap without exact exchange is narrow or closed, as it is here, HSE06's electronic permittivity can be far off."]}, "run_times": {"this_property": ["HSE06 single point (16 atoms, 45 k-points, spin-polarised): 3.8 min on 16 vCPUs (AMD EPYC).", "HSE06 DFPT permittivity and Born charges with their ground state, 2 runs (16 atoms, spin-polarised): 27 min (45 k-points) and 98 min (180 k-points) on 32 vCPUs (AMD EPYC).", "PBEsol+U single point, 3 runs (16 atoms, spin-polarised): from 8 s (32 k-points, light settings) to 13 s (60 k-points) on 4 vCPUs (AMD EPYC), summing to 31 s.", "PBEsol+U single point (16 atoms, 200 k-points, spin-polarised): 15 s on 16 vCPUs (AMD EPYC).", "PBEsol+U search for the lowest filling of the orbitals (16 atoms, 18 k-points, spin-polarised, light settings): 11 s on 4 vCPUs (AMD EPYC).", "PBEsol+U single point with band energies, 4 runs (16 atoms, 200 k-points, spin-polarised): from 13 s (bands at 8 k-points) to 36 s (bands at 307 k-points) on 16 vCPUs, summing to 91 s.", "Together these used 69 vCPU-hours."]}}